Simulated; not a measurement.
{"formula": "V6AuSn", "space_group": "Amm2", "property": "electric field gradients and quadrupole couplings", "method": {"name": "r²SCAN", "program": "dft", "known_error": "These runs use the DFT code's usual PAW data, as the ground state did."}, "notes": ["The gradients are for atoms at rest. Vzz is the tensor's principal value of largest size. A coupling is the size of eQVzz/h, for the isotope's tabulated quadrupole moment Q (Stone, IAEA, INDC(NDS)-0833, 2021). A site's number counts its element's sites in the structure's order.", "Spin–orbit coupling is left out, which can move the gradients at and beside Au and Sn. In our tests it moved some heavy elements' by next to nothing, and Bi's in Bi₂Se₃ by over half.", "The gradients are those of the magnetic state, whose order, uneven filling of the orbitals or slight distortion can give a site a gradient or an asymmetry that the structure's symmetry forbids. Where it makes a site's atoms differ, the largest is given. An NQR line leaves out the hyperfine field of that order, which would split it.", "The remaining notes are on the crystal's structure and ground state.", "r²SCAN can give a metal moments that are too large, or that the real one lacks, and can choose the wrong order.", "r²SCAN's large moments on V made several metals' volumes over 5% too large in our tests."], "caution": "Some of these results are doubtful; see the notes after them.", "values": {"sites": {"V1": {"Vzz_1e21_V_per_m2": -1.0, "asymmetry": 0.79, "isotope": "51V", "quadrupole_coupling_size_MHz": 1.26, "highest_NQR_line_MHz": 0.251}, "V2": {"Vzz_1e21_V_per_m2": 1.78, "asymmetry": 0.53, "isotope": "51V", "quadrupole_coupling_size_MHz": 2.24, "highest_NQR_line_MHz": 0.466}, "V3": {"Vzz_1e21_V_per_m2": 1.11, "asymmetry": 0.17, "isotope": "51V", "quadrupole_coupling_size_MHz": 1.39, "highest_NQR_line_MHz": 0.298}, "V4": {"Vzz_1e21_V_per_m2": 3.16, "asymmetry": 0.09, "isotope": "51V", "quadrupole_coupling_size_MHz": 3.97, "highest_NQR_line_MHz": 0.85}, "Au": {"Vzz_1e21_V_per_m2": -1.55, "asymmetry": 0.05, "Vzz_axis": "along b (towards a neighbouring V)", "isotope": "197Au", "quadrupole_coupling_size_MHz": 20.5, "highest_NQR_line_MHz": 10.3}, "Sn": {"Vzz_1e21_V_per_m2": 1.85, "asymmetry": 0.59}}}, "structure": {"cell": {"a": 4.425, "b": 5.919, "c": 9.284}, "sites": [["V", "2a", 0, 0, 0], ["V", "2b", 0.5, 0, 0.2587], ["V", "4d", 0, 0.2391, 0.2244], ["V", "4e", 0.5, 0.2427, 0.0358], ["Au", "2a", 0, 0, 0.4716], ["Sn", "2b", 0.5, 0, 0.7869]], "relaxed_in": "r²SCAN", "starting_structure": "a calculated one from the Alexandria database"}, "ground_state": {"method": "r²SCAN", "program": "dft", "energy_above_hull_meV_per_atom": 45, "magnetic_order": "antiferromagnetic"}, "notes_on_the_results": {"notes": ["By Löwdin's projections in the DFT code, Au's d orbitals hold 9.52 electrons, and dxy + dx²−y² − (dxz + dyz)/2 − dz² is 0.00, with z along the axis of Vzz. These counts move charge from anions to cations, so they compare only between sites with like neighbours, and to about 0.03 electron. A positive imbalance makes Vzz more positive, but uneven p orbitals, which aren't counted, often outweigh it.", "The gradient at Au is less sure than the known error says. Those of linear gold(I) were 11 to 38% too small, and those of square-planar gold(III) up to 1.9 mm/s off, most of all where the measured one is near zero.", "At V1, V2, V3, V4 and Sn, a coarser mesh of k-points may change the gradient by up to a quarter, or by 0.04 × 10²¹ V/m² where it is small.", "The remaining notes are on the crystal's structure and ground state.", "The crystal's relaxation moved far from the starting structure.", "Against the structure on which the magnetic orders were first compared, the lowest one's relaxation strains the crystal by up to 4.5% and shifts atoms by up to 0.20 Å."]}, "run_times": {"this_property": ["r²SCAN single point with electric field gradients (16 atoms, 770 k-points, spin-polarised): 9.3 min on 16 vCPUs (Intel Xeon).", "r²SCAN single point with electric field gradients on a coarser k-mesh as a check (16 atoms, 378 k-points, spin-polarised): 3.1 min on 16 vCPUs (Intel Xeon).", "r²SCAN single point (16 atoms, 384 k-points, spin-polarised): 2.1 min on 16 vCPUs (AMD EPYC).", "Together these used 3.9 vCPU-hours."]}}